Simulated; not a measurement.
{"formula": "Ba2BiAlO6", "space_group": "Fm-3m", "property": "Seebeck coefficient against doping and temperature", "of": {"carriers": "holes"}, "method": {"name": "Boltzmann equation at a constant relaxation time, on r²SCAN's bands with spin–orbit coupling", "program": "The DFT code and BoltzTraP2 26.3.1", "known_error": "In our tests on 18 doped crystals with gaps under 1 eV in r²SCAN, it missed 76 measured coefficients by 24 μV/K in the median, and nine in ten by under 100."}, "notes": ["BoltzTraP2 interpolated the bands from 68 k-points that symmetry leaves distinct, and misses further points near the edges by about 1 meV.", "The undoped values hang on the gap, and the coefficient above all on the assumption that electrons and holes have the same relaxation time. At 300 K they hold only for a perfect crystal, since a real one's defects can outnumber so few carriers.", "Each mass is that of one parabolic band with as many holes and the same conductivity or Seebeck coefficient. Those are of the holes alone, and count the undoped crystal's own among them.", "While one sign of carrier conducts, the coefficient depends on how the relaxation time changes with energy, and not on its length. The second set of values has scattering in proportion to the density of states, which in doped crystals missed measurements by more, nearly always falling short, and sometimes had the wrong sign.", "Doping only moves the Fermi level in the static crystal's bands, which is crude at 10²¹ per cm³. Phonon drag and polarons are left out, and whether the crystal can be so doped or so heated isn't calculated."], "caution": "Some of these results are doubtful; see the notes after them.", "structure": {"cell": {"a": 8.128}, "sites": [["Ba", "8c", 0.25, 0.25, 0.25], ["Bi", "4a", 0, 0, 0], ["Al", "4b", 0.5, 0.5, 0.5], ["O", "24e", 0.2597, 0, 0]], "relaxed_in": "r²SCAN", "starting_structure": "a calculated one from the Alexandria database"}, "values": {"net_doping_per_cm3": [1e+18, 1e+19, 1e+20, 1e+21], "seebeck_coefficient_microvolt_per_K": {"300 K": [676, 532, 336, 149], "600 K": [-161, 108, 391, 207], "900 K": [-122, -97, 248, 243]}, "seebeck_coefficient_with_scattering_by_density_of_states_microvolt_per_K": {"300 K": [-559, 341, 279, 123], "600 K": [-199, -276, -274, 155], "900 K": [-125, -141, -236, -77]}, "conductivity_over_relaxation_time_1e18_per_ohm_m_s": {"300 K": [0.016, 0.15, 1.5, 14], "600 K": [0.47, 0.31, 1.4, 13], "900 K": [2.1, 1.7, 1.6, 11]}, "undoped_seebeck_coefficient_microvolt_per_K": {"300 K": -373, "600 K": -174, "900 K": -124}, "undoped_seebeck_coefficient_with_scattering_by_density_of_states_microvolt_per_K": {"300 K": -430, "600 K": -188, "900 K": -123}, "undoped_conductivity_over_relaxation_time_1e18_per_ohm_m_s": {"300 K": 0.011, "600 K": 0.53, "900 K": 2.1}, "undoped_carriers_of_each_sign_per_cm3": {"300 K": 5.5e+16, "600 K": 3.1e+18, "900 K": 1.4e+19}, "fermi_level_below_the_valence_band_top_eV": {"300 K": [-0.15, -0.09, -0.03, 0.05], "600 K": [-0.29, -0.23, -0.12, 0.01], "900 K": [-0.38, -0.35, -0.23, -0.04]}, "conductivity_mass_in_electron_masses": {"300 K": [1.9, 1.9, 1.9, 2.0], "600 K": [2.1, 2.1, 2.1, 2.2], "900 K": [2.4, 2.4, 2.4, 2.5]}, "seebeck_mass_in_electron_masses": {"300 K": [6.3, 6.3, 6.3, 6.1], "600 K": [5.4, 5.4, 5.4, 5.1], "900 K": [4.8, 4.8, 4.8, 4.7]}, "highest_power_factor_over_relaxation_time_1e10_W_per_m_K2_s": {"300 K": 32, "600 K": 56, "900 K": 66}, "doping_at_that_power_factor_per_cm3": {"300 K": 9e+20, "600 K": 1e+21, "900 K": 1e+21}, "seebeck_coefficient_at_that_power_factor_microvolt_per_K": {"300 K": 158, "600 K": 207, "900 K": 243}, "gap_of_these_bands_eV": 0.31}, "ground_state": {"method": "r²SCAN", "program": "dft", "energy_above_hull_meV_per_atom": 27, "magnetic_order": "none"}, "notes_on_the_results": {"notes": ["The undoped crystal's own electrons and holes change the coefficient by 10 μV/K or more up to 10¹⁸ per cm³ at 300 K, up to 10²⁰ at 600 K and up to 10²⁰ at 900 K, and the second set's often at heavier doping and lower temperature too. Those values, of which some even have their sign reversed, hang on the gap, and on giving electrons and holes the same relaxation time. r²SCAN usually makes a gap too narrow. HSE06 gives these bands a gap of 1.24 eV.", "The bands have a gap of 0.31 eV, against a gap of 0.27 eV without spin–orbit coupling.", "Within 0.3 eV of their top, the valence bands have maxima at Γ (one valley, shared by 2 bands) and at Γ (one valley, 0.02 eV lower).", "The highest power factor is sought among the dopings of 10¹⁷ to 10²¹ per cm³ that give the coefficient the carriers' own sign, and leave the Fermi level within 0.5 eV of the gap. At 600 and 900 K it is still rising at one of those limits.", "The remaining notes are on the crystal's structure and ground state.", "In r²SCAN, a gap as narrow as this crystal's is often half the real one, or less."]}, "run_times": {"this_property": ["r²SCAN+SOC single point with band energies, 2 runs (10 atoms, 5×5×5 k-mesh): 9 s (bands at 20 k-points) and 10 s (bands at 64 k-points) on 16 vCPUs.", "r²SCAN+SOC single point with band energies, 2 runs (10 atoms, 5×5×5 k-mesh): 10 s (bands at 2 k-points) and 11 s (bands at 10 k-points) on 4 vCPUs (Intel Xeon).", "BoltzTraP2, band interpolation and Boltzmann transport (10 atoms, 12 bands, 68 irreducible k-points): 8 s on 4 vCPUs (AMD EPYC).", "BoltzTraP2, band interpolation and search for valleys (10 atoms, 12 bands, 68 irreducible k-points): 9 s on 4 vCPUs (AMD EPYC).", "Together these used 7.6 vCPU-minutes."]}}